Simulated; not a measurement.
{"formula": "Ba2MgWO6", "space_group": "Fm-3m", "property": "the optical frequencies, with the atoms that move in each", "method": {"name": "lattice dynamics at Γ, starting from the crystal as relaxed in LAK", "program": "VASP 6.6.1", "run_in": "LAK", "as_run": ["VASP calculated the vibrations at Γ from displacements in LAK, for the relaxed crystal."], "in_general": "The harmonic frequencies at the zone centre of the primitive cell are calculated in the ground state's own method and magnetic order, for a metal or an insulator. They leave out the longitudinal shift, anharmonicity and the rest of the zone, so they can't show that a crystal is stable. Against 15 or more crystals' measurements, r²SCAN's and HSE06's highest frequency was typically 2 or 3% off, more if soft. Our DFT code gives the force constants, or VASP the forces on displaced atoms, from which our own scripts take them. The scripts impose the crystal's symmetry and the acoustic sum rule, and find the modes."}, "notes": ["VASP calculated the vibrations at Γ from displacements in LAK, for the relaxed crystal."], "values": {"lowest_optical_vibration_at_Γ_in_cm⁻¹": 127, "highest_vibration_at_Γ_without_the_longitudinal_shift_in_cm⁻¹": 800}, "structure": {"cell": {"a": 8.169}, "sites": [["Ba", "8c", 0.25, 0.25, 0.25], ["Mg", "4a", 0, 0, 0], ["W", "4b", 0.5, 0.5, 0.5], ["O", "24e", 0.2624, 0, 0]], "relaxed_in": "LAK", "starting_structure": "a measured one from the Crystallography Open Database"}, "notes_on_the_results": {"notes": ["Optical vibrations at Γ in cm⁻¹, each with the element that has the largest share of its kinetic energy: 127 (×3, 100% Ba), 141 (×3, 52% Ba), 154 (×3, 100% O), 268 (×3, 66% Mg), 278 (×3, 100% O), 323 (×3, 40% O), 443 (×3, 100% O), 532 (×2, 100% O), 577 (×3, 96% O), 800 (100% O). In a polar crystal these are the transverse frequencies.", "Each element's frequency in cm⁻¹, if one of its atoms moved in every primitive cell, all in step, with the other atoms held, as a root mean square over sites and directions: Ba 116, Mg 285, W 227 and O 425. The root mean square of all the frequencies at Γ, with the three acoustic ones as zero, is 353 cm⁻¹."]}, "run_times": {"this_calculation": ["VASP, LAK forces in one displaced cell for Γ phonons, 10 runs (10 atoms, 4×4×4 k-mesh): 39 to 91 s each on 16 vCPUs (AMD EPYC), summing to 9.7 min."]}}